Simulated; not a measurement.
{"formula": "Ag5InSn", "space_group": "P4/mmm", "property": "electric field gradients and quadrupole couplings", "method": {"name": "r²SCAN", "program": "dft", "known_error": "In our tests on 74 crystals, 83 quadrupole couplings of various elements lay typically 10% from the measured ones, and within 25% four times in five, though small ones can be far off."}, "notes": ["The gradients are for atoms at rest. Vzz is the tensor's principal value of largest size. A coupling is the size of eQVzz/h, for the isotope's tabulated quadrupole moment Q (Stone, IAEA, INDC(NDS)-0833, 2021). A site's number counts its element's sites in the structure's order.", "Spin–orbit coupling is left out, which can move the gradients at and beside In and Sn. In our tests it moved some heavy elements' by next to nothing, and Bi's in Bi₂Se₃ by over half.", "The remaining notes are on the crystal's structure and ground state.", "r²SCAN puts grey tin, the reference for Sn, about 0.1 eV per atom too far below white tin, the metal (against the real difference in Mehl et al., arXiv:2010.07168). So a metal's formation energy can be about 0.1 eV too high for each Sn atom, as our fit to measured intermetallics also finds, with a wide scatter. That changes its energy above the hull only where elemental Sn is a competing phase."], "caution": "Some of these results are doubtful; see the notes after them.", "structure": {"cell": {"a": 4.34, "c": 7.516}, "sites": [["Ag", "1a", 0, 0, 0], ["Ag", "4i", 0, 0.5, 0.2604], ["In", "1c", 0.5, 0.5, 0], ["Sn", "1b", 0, 0, 0.5]], "relaxed_in": "r²SCAN", "starting_structure": "a calculated one from the Alexandria database"}, "values": {"sites": {"Ag1": {"Vzz_1e21_V_per_m2": null}, "Ag2": {"Vzz_1e21_V_per_m2": -1.65, "asymmetry": 0.63}, "In": {"Vzz_1e21_V_per_m2": -3.17, "asymmetry": 0.0, "Vzz_axis": "along c", "isotope": "115In", "quadrupole_coupling_size_MHz": 59.2, "highest_NQR_line_MHz": 9.86}, "Sn": {"Vzz_1e21_V_per_m2": 3.81, "asymmetry": 0.0}}}, "ground_state": {"method": "r²SCAN", "program": "dft", "energy_above_hull_meV_per_atom": 97, "magnetic_order": "none"}, "notes_on_the_results": {"notes": ["In 10²¹ V/m², Vzz comes out as +0.54 (asymmetry 0.00) at Ag1. That isn't given as a value, since it changes much with the k-points.", "At In, a coarser mesh of k-points changes the gradient by 19%.", "By Löwdin's projections, In's p orbital along the axis of Vzz holds 0.98 electrons, and the two across it 0.90 each on average. These counts move charge from anions to cations, so they compare only between sites with like neighbours, and to about 0.03 electron. In our tests an imbalance of under 0.2 electron followed the gradient poorly.", "At Ag2 and Sn, a coarser mesh of k-points may change the gradient by up to a quarter, or by 0.04 × 10²¹ V/m² where it is small.", "The remaining notes are on the crystal's structure and ground state.", "Another structure of this formula, one from Alexandria in space group C2/c, lies 53 meV per atom below the crystal."]}, "run_times": {"this_property": ["r²SCAN single point with electric field gradients (7 atoms, 2,744 k-points): 18 s on 16 vCPUs (Intel Xeon).", "r²SCAN single point with electric field gradients (7 atoms, 1,440 k-points): 38 s on 4 vCPUs (Intel Xeon).", "r²SCAN single point (7 atoms, 640 k-points): 35 s on 4 vCPUs (Intel Xeon).", "Together these used 9.7 vCPU-minutes."]}}